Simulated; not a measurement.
{"formula": "HfZrPd4Ga2", "space_group": "P-6m2", "property": "Bader charges", "method": {"name": "r²SCAN, with Bader's analysis of the density", "program": "our DFT code", "known_error": "In our tests on over 100 crystals, our DFT code's and VASP's mean charges of an element differed by 0.01 e in the median, and by about 0.3 e at most, in perchlorates, where our DFT code's match a calculation with all the electrons."}, "notes": ["A Bader charge is not an oxidation state: in a salt it's usually smaller, and in an alloy it also counts how the atoms share the space.", "Our own script averages the atoms' charges, and gives any maximum of the density on a bond between two like atoms of a non-metal or metalloid to those atoms.", "Electrons between the atoms, as in an electride, count as an atom's unless the density has a maximum there.", "The values leave out spin–orbit coupling."], "values": {"mean_charges_e": {"Hf": 1.84, "Zr": 1.79, "Pd": -1.06, "Ga": 0.3}, "mean_basin_volumes_Å3": {"Hf": 14.0, "Zr": 14.1, "Pd": 19.5, "Ga": 14.6}}, "structure": {"cell": {"a": 4.282, "c": 8.53}, "sites": [["Hf", "1a", 0, 0, 0], ["Zr", "1d", "1/3", "2/3", 0.5], ["Pd", "2g", 0, 0, 0.3354], ["Pd", "2h", "1/3", "2/3", 0.162], ["Ga", "2i", "2/3", "1/3", 0.2503]], "relaxed_in": "r²SCAN", "starting_structure": "a calculated one from the Open Quantum Materials Database"}, "ground_state": {"method": "r²SCAN", "program": "our DFT code", "energy_above_hull_meV_per_atom": 29, "magnetic_order": "none"}, "run_times": {"this_property": ["Our DFT code, r²SCAN single point with Bader charges (8 atoms, 864 k-points): 31 s on 4 vCPUs (AMD EPYC)."]}}